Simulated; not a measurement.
{"formula": "Ga4Bi3As", "space_group": "P-43m", "property": "orbital make-up of the electronic states", "method": {"name": "r²SCAN+rVV10, with Löwdin's projections of the states", "program": "our DFT code", "known_error": "In our tests on 61 crystals, our DFT code and VASP agreed within 0.05 eV on a centre and 1 point on a share nine times in ten, but another choice of orbitals often changes a share by 10 to 60% of itself, and typically moves a centre by 0.1 eV, or by 0.3 for an early metal's d and 0.7 for a metal's p."}, "notes": ["Our DFT code projects the states on free atoms' orbitals, made orthogonal by Löwdin's method, and our own script averages over energy, so counts and shares are approximate.", "A shell's centre is the mean energy of the middle 80% of its filled states, over all its element's atoms, and its marks are the means around their 10% and 90% points. Its count includes its share of the bonds, so a formally empty shell has one too.", "Energies are from the Fermi level, and states are counted down to −17 eV. A shell may have gaps between its marks, so its centre is a mean and needn't be a level. Weight in a distant band can pull a mark far out, and the centre too.", "Densities of states are of both spins, and are converged to about 5%, except beside narrow peaks and in dips. Those at the Fermi level are averaged over about 0.1 eV, so beside a steep edge they take in its tail.", "The rest of the states lies in shells that aren't named, such as most elements' outer s, or in no orbital, as between the atoms.", "These states are calculated without spin–orbit coupling, which would split Bi 6p."], "structure": {"cell": {"a": 6.149}, "sites": [["Ga", "4e", 0.2368, 0.2368, 0.2368], ["Bi", "3c", 0, 0.5, 0.5], ["As", "1a", 0, 0, 0]], "relaxed_in": "r²SCAN+rVV10", "starting_structure": "a calculated one from the Open Quantum Materials Database"}, "values": {"filled_shells": {"Ga 4s": {"electrons_per_atom": 1.2, "centre_eV": -6.75, "lower_mark_eV": -11.8, "upper_mark_eV": -3.7}, "Ga 4p": {"electrons_per_atom": 1.9, "centre_eV": null, "lower_mark_eV": null, "upper_mark_eV": -1.1}, "Bi 6s": {"electrons_per_atom": 1.5, "centre_eV": -11.24, "lower_mark_eV": -12.3, "upper_mark_eV": -7.4}, "Bi 6p": {"electrons_per_atom": 3.3, "centre_eV": -2.91, "lower_mark_eV": -6.6, "upper_mark_eV": -0.9}, "As 4s": {"electrons_per_atom": 1.5, "centre_eV": -11.55, "lower_mark_eV": -12.7, "upper_mark_eV": -7.4}, "As 4p": {"electrons_per_atom": 3.5, "centre_eV": -3.67, "lower_mark_eV": -6.7, "upper_mark_eV": -1.7}}, "states_at_the_fermi_level_per_eV_per_atom": 0.033, "mean_states_per_eV_per_atom_in_ranges_from_the_fermi_level": {"−1.5 to 0 eV": 0.32, "−0.3 to 0 eV": 0.078, "0 to 0.3 eV": 0.017, "0 to 1.5 eV": 0.21}, "shares_at_the_fermi_level_percent": {"Bi 6p": 55, "Ga 4p": 21, "As 4p": 12, "Ga 4s": 7, "As 4s": 3, "Bi 6s": 1, "the rest": 2}, "states_at_the_fermi_level_per_eV_per_atom_of_its_element": {"Ga 4s": 0.004, "Ga 4p": 0.014, "Bi 6s": 0.0, "Bi 6p": 0.048, "As 4s": 0.008, "As 4p": 0.03}}, "ground_state": {"method": "r²SCAN+rVV10", "program": "our DFT code", "energy_above_hull_meV_per_atom": 47, "magnetic_order": "none"}, "notes_on_the_results": {"notes": ["Part of Ga 4p lies far down, among the s bands, which pull its lower mark down to −11.5 eV, and can pull its centre too, which comes out at −3.98 eV, so neither is given as a value.", "Within 1.5 eV of the Fermi level the density of states, per eV and atom and averaged over about 0.1 eV, is highest (0.63) at the upper end of that range. Within 1.5 eV of the Fermi level it is lowest (0.014) at +0.10 eV.", "The remaining notes are on the crystal's structure and ground state.", "Spin–orbit coupling takes the ground state's density of states at the Fermi level from 0.03 to 0.06 per eV per atom."]}, "run_times": {"this_property": ["Our DFT code, r²SCAN+rVV10 single point with density of states (8 atoms, 6×6×6 k-mesh, 11×11×11 k-mesh for the density of states): 42 s on 4 vCPUs (AMD EPYC)."]}}